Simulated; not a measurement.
{"formula": "Mg2Pt5GaB2", "space_group": "P4/mbm", "property": "electric field gradients and quadrupole couplings", "method": {"name": "r²SCAN", "program": "dft", "known_error": "These runs use's own PAW data, which differ from the ground state's."}, "notes": ["The gradients are for atoms at rest. Vzz is the tensor's principal value of largest size. A coupling is the size of eQVzz/h, for the isotope's tabulated quadrupole moment Q (Stone, IAEA, INDC(NDS)-0833, 2021). A site's number counts its element's sites in the structure's order.", "Spin–orbit coupling is left out, which can move the gradients at and beside Pt. In our tests it moved some heavy elements' by next to nothing, and Bi's in Bi₂Se₃ by over half."], "caution": "Some of these results are doubtful; see the notes after them.", "values": {"sites": {"Mg": {"Vzz_1e21_V_per_m2": 0.8, "asymmetry": 0.49, "isotope": "25Mg", "quadrupole_coupling_size_MHz": 3.85, "highest_NQR_line_MHz": 1.11}, "Pt1": {"Vzz_1e21_V_per_m2": -12.1, "asymmetry": 0.45, "Vzz_axis": "at right angles to c"}, "Pt2": {"Vzz_1e21_V_per_m2": 9.46, "asymmetry": 0.83, "Vzz_axis": "along c"}, "Ga": {"Vzz_1e21_V_per_m2": 1.96, "asymmetry": 0.0, "isotope": "69Ga", "quadrupole_coupling_size_MHz": 8.1, "highest_NQR_line_MHz": 4.05}, "B": {"Vzz_1e21_V_per_m2": -0.6, "asymmetry": 0.24, "isotope": "11B", "quadrupole_coupling_size_MHz": 0.589, "highest_NQR_line_MHz": 0.298}}}, "structure": {"cell": {"a": 9.24, "c": 3.204}, "sites": [["Mg", "4g", 0.1746, 0.6746, 0], ["Pt", "2c", 0, 0.5, 0.5], ["Pt", "8j", 0.0737, 0.2136, 0.5], ["Ga", "2a", 0, 0, 0], ["B", "4g", 0.3744, 0.8744, 0]], "relaxed_in": "r²SCAN", "starting_structure": "a calculated one from the Alexandria database"}, "ground_state": {"method": "r²SCAN", "program": "dft", "energy_above_hull_meV_per_atom": 55, "magnetic_order": "none"}, "notes_on_the_results": {"notes": ["By Löwdin's projections in the DFT code, Pt1's d orbitals hold 8.97 electrons, and dxy + dx²−y² − (dxz + dyz)/2 − dz² is +0.18, with z along the axis of Vzz; Pt2's d orbitals hold 9.01 electrons, and dxy + dx²−y² − (dxz + dyz)/2 − dz² is +0.06, with z along the axis of Vzz. These counts move charge from anions to cations, so they compare only between sites with like neighbours, and to about 0.03 electron. A positive imbalance makes Vzz more positive, but uneven p orbitals, which aren't counted, often outweigh it.", "The gradient at Pt1 and Pt2 is what is left of large parts that cancel.", "At Mg, Ga and B, a coarser mesh of k-points may change the gradient by up to a quarter, or by 0.04 × 10²¹ V/m² where it is small.", "We haven't compared a gradient at Pt1 and Pt2 with measurement, so the known error doesn't cover it.", "Where the asymmetry is near 1, Vzz's sign and axis say little."]}, "run_times": {"this_property": ["r²SCAN single point with electric field gradients (20 atoms, 650 k-points): 1.8 min on 4 vCPUs (Intel Xeon).", "r²SCAN single point with electric field gradients on a coarser k-mesh as a check (20 atoms, 324 k-points): 52 s on 4 vCPUs (Intel Xeon).", "r²SCAN single point (20 atoms, 324 k-points): 26 s on 16 vCPUs (Intel Xeon).", "Together these used 18 vCPU-minutes."]}}